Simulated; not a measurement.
{"material": "amorphous SiO₂/largely crystalline HfO₂ with an oxide layer of 50% Pr and 50% Ti, at 3.6×10¹⁴ cations/cm²", "family": "thinner and thicker dipole layers between amorphous silica and largely crystalline hafnia", "design": {"dopant": "Pr", "codopant": "Ti", "share": 50, "cations": 4}, "added_cations_1e14_per_cm2": {"Pr": 1.81, "Ti": 1.81}, "method": "Learned potentials made this structure. NEP89 quenched the two films, and PET-MAD relaxed them, and then, with every mass set to 25 u, melted the middle of the stack at 5000 K, held it at 3200 K for 4.5 ps, cooled it to 1400 K in 9 ps and then to 100 K, and relaxed it. r²SCAN in our DFT code at 500 eV (PAW, Γ point, dipole correction) then relaxed it for up to 12 steps, towards 0.12 eV/Å. Atoms tagged 0 stayed where the potentials put them, and those tagged 2 moved as one body. The undoped stacks' and crystalline oxides' values were calculated beforehand in our DFT code, with the same PAW files. A threshold shift is the vacuum step of a blank, which is the same stack with a layer of HfO₂, less this stack's. The learned potential is poor for open 4f shells, so it melted La in place of Pr, and only the DFT relaxation tells the two apart. There Pr is trivalent, with its 4f electrons held in the core, so their levels are left out of the gap. The blank's layer has as many cations as this one. What HSE06 adds to the blank is taken from a blank with eight. No cell was tested for whether bonds still join the silica to the hafnia.", "check_against_measurements": "At this dose the method failed its check. With La, Al and Y, mean shifts from the blank were 0.165 V off, where predicting no shift gives 0.166, though the three came out in the measured order. From the stack with no layer, which wasn't the check's zero, they were 0.05 V off. The measured values were interpolated or scaled from other doses, and the other elements and quantities are unchecked at this one. No measured shift was compared for Pr. Measured with Ti alone, in other stacks: about +0.25 V for 1 nm of its oxide (Maeng et al., Applied Physics Letters 96, 082905, 2010).", "limits": "There is no silicon channel, gate metal or fixed charge, and the layer was put at the interface by hand. The potentials have no explicit long-range electrostatics. PET-MAD's energies favour large dipoles more than r²SCAN's do, so it probably exaggerates differences between layers. The slab's free faces can set its gap. The melt's height is fixed by an assumed volume for each oxide, which the added thickness mostly repeats.", "note": "This is one small glass. Its step scatters from glass to glass by 0.6 to 1.2 V, depending on the layer, so only the mean of many is a prediction. A state's shares are as our DFT code divides it among the atoms, and another division would give other shares.", "caution": "Some of these results are doubtful; see the notes after them.", "zero_of_the_shifts": "The blank only adds HfO₂ to HfO₂, which should shift nothing, yet its vacuum step lies 0.21 ± 0.05 V from that of the stack with no layer, for an unknown cause. So the zero of these shifts is unsure by about that much, and those from the blank were mostly more negative than the measured ones.", "threshold_shift_of_all_cells_V": {"mean": -0.266, "standard_error": 0.067, "cells": 128, "mean_from_the_stack_with_no_layer": -0.053}, "r2SCAN": {"vacuum_step_hafnia_less_silica_eV": -2.065, "slab_gap_eV": 4.071, "highest_filled_state_shares": {"O": 0.95, "Si": 0.03, "Hf": 0.0, "Pr": 0.01, "Ti": 0.0}, "lowest_empty_state_shares": {"O": 0.24, "Si": 0.01, "Hf": 0.09, "Pr": 0.0, "Ti": 0.67}, "threshold_shift_V": 0.333, "largest_force_left_eV_per_angstrom": 0.069, "dopants": {"Pr": {"effective_coordination_number": 4.53, "oxygen_bond_angstrom": 2.4, "share_of_its_oxygens_on_Si": 0.67, "share_of_its_oxygens_on_Hf": 0.56}, "Ti": {"effective_coordination_number": 3.91, "oxygen_bond_angstrom": 1.825, "share_of_its_oxygens_on_Si": 0.38, "share_of_its_oxygens_on_Hf": 0.62}}, "Si_O_Si_bridges": 42, "oxygens_on_one_Si": 12, "O_O_bonds": 0}, "structure_from_the_learned_potentials": {"cell_angstrom": [10.5, 10.5, 28.0], "elements": "O O O O Si O O Si Si Si O O Si O O O O Si Si O O O O O Si Si O Si O O O O O Si Si Si O Si Si Si Si O O O O O O Si O O O O O O O O O O Si Si Si O O Si O O Si O O O Si O O O O O Hf O O Hf O O O O Hf O O O O O O O Hf O Hf O Hf O O Hf O O Hf Hf Hf Hf O Hf Hf O O Hf O O Hf O O O O O O Hf Hf O Hf O O O O O Hf Hf Hf O O Hf O Hf O O Hf O O O O O O Pr Pr O Ti O O Ti O", "tags": "10110100000110001001000101100101011111111000110110010101111011101001000121111222212212211111221112221112111221121212212121112112121222221221122211111111111", "positions_angstrom": [[2.726, 5.784, 10.294], [8.428, 9.501, 7.438], [1.282, 2.618, 9.591], [9.172, 4.599, 12.207], [6.46, 1.243, 5.961], [4.443, 7.913, 10.545], [7.334, 5.438, 5.678], [0.918, 10.482, 6.475], [5.293, 10.36, 8.206], [8.407, 6.592, 6.137], [3.147, 2.494, 6.044], [7.453, 6.144, 13.606], [8.553, 9.165, 10.577], [2.041, 4.934, 6.014], [6.105, 4.55, 7.928], [6.341, 0.931, 7.554], [5.106, 10.373, 9.798], [0.314, 2.493, 8.288], [7.405, 8.448, 8.133], [1.18, 0.112, 10.049], [0.814, 1.424, 7.198], [8.409, 8.034, 5.306], [5.873, 8.886, 7.745], [1.67, 7.376, 15.06], [0.693, 5.272, 6.882], [4.683, 9.425, 11.053], [5.478, 1.819, 12.343], [3.574, 0.929, 6.09], [9.287, 2.164, 8.681], [5.028, 2.974, 10.096], [3.861, 0.274, 7.565], [3.304, 9.992, 11.711], [2.281, 0.068, 5.577], [0.83, 9.24, 9.287], [0.132, 5.326, 12.143], [7.794, 4.681, 13.066], [4.655, 4.73, 14.878], [1.412, 6.466, 9.684], [8.735, 1.674, 10.139], [4.156, 6.353, 10.809], [2.635, 0.399, 12.869], [7.872, 6.982, 7.629], [10.147, 10.115, 5.527], [5.003, 0.852, 5.291], [4.248, 6.003, 12.386], [1.777, 8.048, 9.776], [0.218, 3.897, 7.547], [6.162, 2.822, 11.312], [1.954, 1.67, 12.056], [9.927, 5.966, 6.111], [1.153, 6.205, 8.11], [0.037, 6.637, 13.128], [7.592, 0.254, 5.301], [1.563, 10.035, 13.736], [3.555, 4.084, 8.055], [8.183, 0.185, 10.171], [9.651, 8.021, 15.217], [5.118, 5.469, 9.886], [0.99, 1.541, 10.769], [6.264, 4.364, 6.296], [0.194, 6.78, 14.713], [9.882, 8.758, 9.758], [0.212, 5.914, 10.611], [4.898, 4.13, 8.968], [7.532, 2.615, 10.53], [6.743, 2.852, 5.846], [3.355, 4.049, 6.429], [1.395, 4.439, 12.611], [0.94, 9.397, 7.679], [4.732, 4.597, 5.741], [8.635, 9.6, 5.828], [7.412, 8.348, 9.762], [4.497, 9.603, 20.893], [4.179, 9.026, 14.443], [5.77, 9.454, 12.226], [7.694, 0.808, 13.472], [9.603, 4.644, 17.246], [7.266, 0.857, 22.653], [1.968, 9.601, 20.687], [0.726, 2.603, 22.275], [7.265, 7.859, 22.665], [3.174, 2.819, 16.801], [7.265, 4.352, 22.659], [4.822, 4.357, 22.702], [5.607, 0.257, 13.81], [4.822, 7.851, 22.704], [4.501, 2.605, 20.888], [5.964, 4.303, 18.019], [3.145, 0.824, 19.089], [8.063, 6.158, 17.045], [10.3, 5.429, 15.526], [0.787, 4.066, 18.101], [5.97, 2.604, 22.282], [9.744, 9.603, 20.896], [4.302, 4.38, 16.766], [2.705, 7.89, 19.004], [7.124, 2.553, 18.566], [4.823, 0.856, 22.704], [7.216, 6.112, 20.704], [5.969, 9.603, 22.285], [0.096, 6.49, 17.964], [8.054, 9.568, 17.186], [8.604, 9.535, 14.033], [0.72, 6.104, 22.278], [2.193, 2.585, 18.49], [9.555, 0.597, 17.379], [8.566, 2.634, 16.991], [3.382, 7.854, 21.173], [5.965, 6.104, 22.285], [3.213, 4.366, 19.073], [7.981, 3.614, 14.306], [8.629, 7.855, 21.186], [0.811, 1.195, 18.029], [7.215, 9.605, 20.7], [6.875, 6.151, 18.649], [4.499, 6.106, 20.885], [10.078, 4.357, 22.706], [8.388, 4.399, 19.028], [2.019, 7.857, 22.651], [0.062, 9.315, 17.886], [9.745, 6.107, 20.892], [2.004, 6.02, 18.52], [6.731, 9.572, 18.665], [8.479, 0.944, 19.07], [3.385, 4.355, 21.17], [2.585, 9.721, 16.642], [6.236, 1.529, 15.421], [1.972, 2.606, 20.687], [5.802, 7.813, 18.378], [2.019, 4.351, 22.644], [1.987, 9.754, 18.493], [3.387, 0.854, 21.17], [8.633, 4.356, 21.185], [10.078, 0.855, 22.704], [9.748, 2.607, 20.892], [0.724, 9.601, 22.277], [8.274, 7.81, 19.105], [8.636, 0.855, 21.182], [2.018, 0.852, 22.641], [3.231, 5.978, 16.994], [9.277, 7.859, 17.303], [1.969, 6.11, 20.691], [10.076, 7.852, 22.709], [7.221, 2.61, 20.698], [6.47, 4.174, 12.188], [6.836, 9.097, 14.604], [3.663, 1.122, 13.884], [5.492, 7.018, 14.113], [3.495, 3.748, 13.076], [9.325, 0.598, 15.37], [7.88, 1.937, 14.95], [8.754, 8.973, 12.152], [5.999, 0.93, 18.431], [2.492, 9.024, 15.01], [9.955, 1.744, 11.225]]}, "structure_after_r2SCAN": {"cell_angstrom": [10.5, 10.5, 28.0], "elements": "O O O O Si O O Si Si Si O O Si O O O O Si Si O O O O O Si Si O Si O O O O O Si Si Si O Si Si Si Si O O O O O O Si O O O O O O O O O O Si Si Si O O Si O O Si O O O Si O O O O O Hf O O Hf O O O O Hf O O O O O O O Hf O Hf O Hf O O Hf O O Hf Hf Hf Hf O Hf Hf O O Hf O O Hf O O O O O O Hf Hf O Hf O O O O O Hf Hf Hf O O Hf O Hf O O Hf O O O O O O Pr Pr O Ti O O Ti O", "tags": "10110100000110001001000101100101011111111000110110010101111011101001000121111222212212211111221112221112111221121212212121112112121222221221122211111111111", "positions_angstrom": [[2.68, 5.765, 10.278], [8.428, 9.501, 7.438], [1.276, 2.642, 9.588], [9.111, 4.606, 12.206], [6.46, 1.243, 5.961], [4.359, 7.93, 10.507], [7.334, 5.438, 5.678], [0.918, 10.482, 6.475], [5.293, 10.36, 8.206], [8.407, 6.592, 6.137], [3.147, 2.494, 6.044], [7.411, 6.198, 13.559], [8.519, 9.22, 10.565], [2.041, 4.934, 6.014], [6.105, 4.55, 7.928], [6.341, 0.931, 7.554], [5.104, 10.365, 9.806], [0.314, 2.493, 8.288], [7.405, 8.448, 8.133], [1.261, 0.128, 10.037], [0.814, 1.424, 7.198], [8.409, 8.034, 5.306], [5.873, 8.886, 7.745], [1.56, 7.467, 14.997], [0.693, 5.272, 6.882], [4.654, 9.42, 11.05], [5.478, 1.765, 12.281], [3.574, 0.929, 6.09], [9.287, 2.164, 8.681], [5.026, 2.97, 10.084], [3.861, 0.274, 7.565], [3.32, 10.046, 11.756], [2.281, 0.068, 5.577], [0.834, 9.265, 9.287], [0.053, 5.371, 12.155], [7.73, 4.725, 13.052], [4.48, 4.954, 14.911], [1.366, 6.463, 9.685], [8.714, 1.691, 10.133], [4.104, 6.362, 10.761], [2.625, 0.486, 12.872], [7.872, 6.982, 7.629], [10.147, 10.115, 5.527], [5.003, 0.852, 5.291], [4.203, 6.022, 12.338], [1.722, 8.041, 9.802], [0.218, 3.897, 7.547], [6.149, 2.822, 11.296], [1.958, 1.739, 12.032], [9.927, 5.966, 6.111], [1.153, 6.205, 8.11], [-0.093, 6.691, 13.123], [7.592, 0.254, 5.301], [1.543, 10.13, 13.733], [3.555, 4.084, 8.055], [8.085, 0.229, 10.171], [9.558, 8.133, 15.227], [5.095, 5.476, 9.879], [0.997, 1.549, 10.746], [6.264, 4.364, 6.296], [0.071, 6.877, 14.704], [9.864, 8.871, 9.76], [0.161, 5.929, 10.615], [4.898, 4.13, 8.968], [7.549, 2.678, 10.544], [6.743, 2.852, 5.846], [3.355, 4.049, 6.429], [1.324, 4.516, 12.653], [0.94, 9.397, 7.679], [4.732, 4.597, 5.741], [8.635, 9.6, 5.828], [7.414, 8.349, 9.764], [4.188, 9.813, 20.898], [4.121, 9.123, 14.519], [5.712, 9.347, 12.26], [7.654, 0.884, 13.424], [9.361, 4.819, 17.234], [6.956, 1.066, 22.657], [1.658, 9.811, 20.692], [0.416, 2.813, 22.28], [6.956, 8.069, 22.669], [2.928, 3.06, 16.785], [6.956, 4.562, 22.664], [4.513, 4.567, 22.706], [5.553, 0.302, 13.781], [4.513, 8.061, 22.709], [4.192, 2.815, 20.893], [5.718, 4.514, 18.006], [2.884, 1.036, 19.097], [7.837, 6.354, 17.026], [10.158, 5.546, 15.542], [0.518, 4.255, 18.137], [5.661, 2.814, 22.286], [9.435, 9.812, 20.9], [4.038, 4.635, 16.782], [2.446, 8.089, 19.036], [6.875, 2.755, 18.554], [4.514, 1.066, 22.709], [6.907, 6.322, 20.708], [5.66, 9.813, 22.29], [-0.167, 6.676, 17.96], [7.823, 9.757, 17.185], [8.571, 9.636, 14.0], [0.411, 6.314, 22.282], [1.947, 2.792, 18.471], [9.325, 0.788, 17.411], [8.348, 2.791, 17.012], [3.073, 8.063, 21.177], [5.656, 6.314, 22.29], [2.951, 4.572, 19.081], [7.913, 3.706, 14.33], [8.32, 8.065, 21.191], [0.597, 1.378, 17.993], [6.906, 9.815, 20.704], [6.645, 6.357, 18.635], [4.19, 6.315, 20.89], [9.768, 4.567, 22.711], [8.12, 4.608, 19.033], [1.71, 8.067, 22.656], [-0.182, 9.501, 17.918], [9.436, 6.317, 20.896], [1.725, 6.224, 18.54], [6.492, 9.783, 18.645], [8.206, 1.126, 19.088], [3.076, 4.565, 21.174], [2.392, 9.816, 16.661], [6.155, 1.548, 15.367], [1.663, 2.816, 20.692], [5.569, 8.019, 18.36], [1.71, 4.56, 22.649], [1.744, 9.954, 18.482], [3.078, 1.064, 21.175], [8.324, 4.566, 21.189], [9.769, 1.065, 22.709], [9.439, 2.817, 20.897], [0.415, 9.811, 22.281], [8.024, 8.004, 19.103], [8.326, 1.065, 21.186], [1.709, 1.061, 22.645], [2.931, 6.199, 17.014], [9.043, 8.057, 17.289], [1.66, 6.32, 20.696], [9.767, 8.062, 22.713], [6.912, 2.819, 20.702], [6.402, 4.159, 12.215], [6.821, 9.163, 14.576], [3.641, 1.234, 13.878], [5.454, 7.166, 13.938], [3.432, 3.852, 13.098], [9.207, 0.704, 15.398], [7.794, 2.004, 14.905], [8.72, 9.035, 12.143], [5.756, 1.14, 18.395], [2.412, 9.098, 15.028], [9.955, 1.694, 11.204]]}, "notes_on_the_results": {"known_limit": "Where our DFT code holds a lanthanide's 4f shell in the core, it uses pslibrary's PAW files with an added f projector. That projector was set by agreement with VASP, so a repeat in VASP isn't wholly independent. "}, "run_times": ["melt and quench of 2 cells with the learned potential PET-MAD, 64 runs (155 atoms): 2,982 to 7,378 s each on 4 vCPUs (AMD EPYC, Intel Xeon).", "r²SCAN relaxation in our DFT code, 128 runs (155 atoms): 131 to 1,157 s each on 16 vCPUs (AMD EPYC, Intel Xeon).", "HSE06 single point in our DFT code, 4 runs (155 atoms): 582 to 663 s each on 16 vCPUs (AMD EPYC)."]}